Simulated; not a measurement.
{"formula": "AlN", "space_group": "P6_3mc", "property": "band gap under pressure", "method": {"name": "r²SCAN, from cells of slightly less and more volume with the shape and atoms relaxed, at 0 K", "program": "dft", "known_error": "In our tests of r²SCAN on nine mostly stiff crystals without moments, the gap's dE/d ln V was on average 1.0 eV from the measured one and its dE/dP 7 meV per GPa, though a soft crystal's error per GPa can be many times that."}, "notes": ["The remaining notes are on the crystal's structure and ground state.", "A crystal with this formula and space group has been made, but this one began from another, predicted structure, and needn't have the same arrangement of atoms.", "The gap in r²SCAN is typically 20 to 30% too narrow, by our tests."], "values": {"gap_slope_with_pressure_meV_per_GPa": 7.2, "gap_slope_with_log_volume_eV": -1.53, "least_direct_gap_slope_with_log_volume_eV": -9.15, "hydrostatic_bulk_modulus_GPa": 211}, "measured": ["Measured on AlN (wurtzite, P63mc): bulk modulus 210.4 GPa (derived from measured elastic constants).", "Measured on AlN (wurtzite, P63mc): bulk modulus 220 GPa.", "Measured on AlN (wurtzite, P63mc): bulk modulus 210 GPa (300 K).", "Measured on AlN (wurtzite, P63mc): pressure slope of the gap 49 meV/GPa."], "structure": {"cell": {"a": 3.097, "c": 10.034}, "sites": [["Al", "2a", 0, 0, 0], ["Al", "2b", "1/3", "2/3", 0.2489], ["N", "2a", 0, 0, 0.3105], ["N", "2b", "1/3", "2/3", 0.0605]], "relaxed_in": "r²SCAN", "starting_structure": "a calculated one from the Open Quantum Materials Database"}, "ground_state": {"method": "r²SCAN", "program": "dft", "energy_above_hull_meV_per_atom": 13, "band_gap_eV": 4.67, "magnetic_order": "none"}, "notes_on_the_results": {"notes": ["With 2% less and more volume (steps of 0.02 in ln V), and the shape and atoms relaxed, the pressure changes by +4.37 and −4.05 GPa, which is a bulk modulus of 211 GPa. Each 1% of volume changes a by 0.33% and c by 0.34%.", "The r²SCAN gap changes by +30 meV when squeezed and by −31 meV when stretched, so dE/d ln V is −1.53 eV and dE/dP is 7.2 meV per GPa.", "The least direct gap changes by +184 meV when squeezed and by −182 meV when stretched, so its dE/d ln V is −9.15 eV and its dE/dP is 43.4 meV per GPa.", "The remaining notes are on the crystal's structure and ground state.", "The crystal lies 13 meV per atom above another structure of this formula, a measured one (COD 9008860) in space group P6_3mc too but with its atoms arranged differently."]}, "run_times": {"this_property": ["r²SCAN relaxation in a fixed cell, 5 runs (8 atoms, 576 k-points): from 9 s (2 steps) to 13 s (4 steps) on 4 vCPUs (AMD EPYC), summing to 52 s.", "r²SCAN single point with band energies, 3 runs (8 atoms, 192 k-points): from 6 s (bands at 46 k-points) to 6 s (bands at 44 k-points) on 4 vCPUs (AMD EPYC), summing to 18 s.", "Together these used 4.7 vCPU-minutes."]}}